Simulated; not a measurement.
{"formula": "Y2SiO5", "space_group": "C2/c", "property": "the electronic and static permittivities, Born charges and optical vibrations at Γ", "method": {"name": "a repeat of the dielectric response, starting from the crystal as relaxed in r²SCAN", "program": "VASP 6.6.1", "run_in": "r²SCAN", "the_first_calculation_was_run_in": "r²SCAN", "as_run": ["VASP calculated the response to a field from finite fields, and the vibrations at Γ from displacements in r²SCAN, for the crystal as our DFT code relaxed it."], "by_quantity": ["birefringence: r²SCAN, of the electrons alone, at long wavelengths; in size", "refractive index: r²SCAN, of the electrons alone, at long wavelengths"], "the_first_calculation_in_general": "Perturbation theory gives the electronic permittivity and, except in most magnets, the Born charges. Where it can't take the ground state's functional, another stands in. Harmonic vibrations give the ions' part. Against measurements, r²SCAN's electronic permittivity was typically 5% off (HSE06's 2%), at worst 31% high or 66% low, and the top frequency 3%. Across 120 crystals, r²SCAN's static permittivity was typically 4% off below 20, and 21% above. Our DFT code gives the electrons' response and force constants. A repeat uses VASP. Our own scripts take slopes where runs give only forces or Berry phases, impose symmetry and sum rules, find the modes, and apply Gonze and Lee's formulas.", "caveats": ["VASP's response to a field is on a fixed k-mesh, and unlike our DFT code's has no test of its own error."]}, "notes": ["VASP calculated the response to a field from finite fields, and the vibrations at Γ from displacements in r²SCAN, for the crystal as our DFT code relaxed it.", "VASP's response to a field is on a fixed k-mesh, and unlike our DFT code's has no test of its own error. We set its finite fields up to 2.5 times as strong as those from which VASP warns of tunnelling."], "values": {"electronic_permittivity": 3.29, "static_permittivity": 10.9, "refractive_index": 1.814, "birefringence": 0.028, "lowest_optical_vibration_at_Γ_in_cm⁻¹": 59, "highest_vibration_at_Γ_without_the_longitudinal_shift_in_cm⁻¹": 994, "highest_vibration_at_Γ_with_the_longitudinal_shift_in_cm⁻¹": 1050}, "structure": {"cell": {"a": 14.434, "b": 6.736, "c": 10.424, "beta": 122.21}, "sites": [["Y", "8f", 0.0366, 0.2446, 0.4652], ["Y", "8f", 0.1415, 0.1237, 0.8351], ["Si", "8f", 0.1814, 0.4094, 0.3076], ["O", "8f", 0.0179, 0.0955, 0.8976], ["O", "8f", 0.0896, 0.4984, 0.1419], ["O", "8f", 0.1191, 0.2131, 0.3203], ["O", "8f", 0.2037, 0.1465, 0.6752], ["O", "8f", 0.2005, 0.4322, 0.9375]], "relaxed_in": "r²SCAN", "starting_structure": "a measured one from the Crystallography Open Database"}, "notes_on_the_results": {"notes": ["Electronic permittivity ε∞, with the ions held: 3.26 along b, and from 3.26 to 3.36 in the plane of a and c, with a mean of 3.29. Well below the gap and above the vibrations, the mean gives a refractive index of 1.814, and the birefringence is 0.028.", "Born charges in e, as means over directions, with their range over an element's sites: Y +3.69 to +3.73, Si +3.21, O −2.36 to −2.04.", "Static permittivity, with the ions free and the cell held: 10.9 along b, and from 9.98 to 11.9 in the plane of a and c, with a mean of 10.9. Of the 7.65 that the ions add to the mean, 0.97 comes from the vibration at 214 cm⁻¹ (kinetic energy 72% O and 25% Y) and 0.69 from that at 307 cm⁻¹ (86% O and 12% Y). The lowest vibration that adds 0.1 or more is at 59 cm⁻¹ (61% Y and 34% O), and adds 0.30. The polar vibrations' mean frequency, weighted by what each adds and taken over inverse squares, is 188 cm⁻¹.", "Optical vibrations at Γ, without the longitudinal shift, run from 59 to 994 cm⁻¹, and number 93. The lowest one's kinetic energy is 61% Y and 34% O, and the highest one's 60% O and 40% Si. With the field that a long polar wave brings, the highest frequency in any direction is 1050 cm⁻¹."]}, "run_times": {"this_calculation": ["VASP, r²SCAN finite-field permittivity and Born charges with their ground state (32 atoms, 3×3×3 k-mesh): 1.7 h on 16 vCPUs (Intel Xeon).", "VASP, r²SCAN forces in one displaced cell for Γ phonons, 48 runs (32 atoms, 30 k-points): 3.3 to 5.8 min each on 16 vCPUs, summing to 3.5 h.", "Together these used 83 vCPU-hours."]}}